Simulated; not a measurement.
{"formula": "Hf2Al", "space_group": "I4/mcm", "property": "plasma frequency and Fermi velocity", "method": {"name": "r²SCAN", "program": "The DFT code and BoltzTraP2 26.3.1", "known_error": "In our tests on 28 metals, its plasma frequencies missed the measured ones by 13% in the median and were mostly too high, most of all in the magnets Fe and FeSn, at 1.7 and 2.6 times the measured."}, "notes": ["BoltzTraP2 interpolated the bands from 196 irreducible k-points. The sums over the Fermi surface are at 300 K, without spin–orbit coupling. The plasma frequency is Drude's, unscreened. All electrons are taken to have one mean free path λ, which isn't calculated. Correlations that make electrons heavier are left out."], "structure": {"cell": {"a": 6.815, "c": 5.232}, "sites": [["Hf", "8h", 0.1513, 0.6513, 0], ["Al", "4a", 0, 0, 0.25]], "relaxed_in": "r²SCAN", "starting_structure": "a calculated one from the Materials Project"}, "values": {"plasma_frequency_eV": 3.54, "rms_fermi_velocity_1e5_m_per_s": 3.32, "resistivity_times_mean_free_path_1e-16_ohm_m2": 14.3, "lowest_plasma_frequency_eV": 2.87, "highest_plasma_frequency_eV": 4.59, "resistivity_times_mean_free_path_along_best_axis_1e-16_ohm_m2": 9.32, "resistivity_times_mean_free_path_along_worst_axis_1e-16_ohm_m2": 19.5}, "ground_state": {"method": "r²SCAN", "program": "dft", "energy_above_hull_meV_per_atom": 37, "magnetic_order": "none"}, "notes_on_the_results": {"notes": ["The plasma frequency is 2.87 eV in the ab plane and 4.59 along c, with a root mean square of 3.54.", "The resistivity times λ is 19.5 × 10⁻¹⁶ Ω m² in the ab plane and 9.32 along c, with a harmonic mean of 14.3."]}, "run_times": {"this_property": ["r²SCAN single point with band energies, 2 runs (6 atoms, 360 k-points): 5 s (bands at 75 k-points) and 8 s (bands at 196 k-points) on 4 vCPUs (AMD EPYC).", "r²SCAN single point with band energies (6 atoms, 360 k-points, bands at 320 k-points): 7 s on 16 vCPUs (AMD EPYC).", "BoltzTraP2, band interpolation and Boltzmann transport, 2 runs (6 atoms): 4 s (5 bands, 75 irreducible k-points) and 4 s (6 bands, 196 irreducible k-points) on 4 vCPUs (AMD EPYC).", "Together these used 3.3 vCPU-minutes."]}}